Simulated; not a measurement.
{"formula": "ScPt2Ga", "space_group": "I4/mmm", "property": "orbital make-up of the electronic states", "method": {"name": "r²SCAN, with Löwdin's projections of the states", "program": "our DFT code", "known_error": "In our tests on 61 crystals, our DFT code and VASP agreed within 0.05 eV on a centre and 1 point on a share nine times in ten, but another choice of orbitals often changes a share by 10 to 60% of itself, and typically moves a centre by 0.1 eV, or by 0.3 for an early metal's d and 0.7 for a metal's p."}, "notes": ["Our DFT code projects the states on free atoms' orbitals, made orthogonal by Löwdin's method, and our own script averages over energy, so counts and shares are approximate.", "A shell's centre is the mean energy of the middle 80% of its filled states, over all its element's atoms, and its marks are the means around their 10% and 90% points. Its count includes its share of the bonds, so a formally empty shell has one too.", "Energies are from the Fermi level, and states are counted down to −12 eV, or −17 for Sc 3d, Ga 4s and Ga 4p. A shell may have gaps between its marks, so its centre is a mean and needn't be a level. Weight in a distant band can pull a mark far out, and the centre too.", "Densities of states are of both spins, and are converged to about 5%, except beside narrow peaks and in dips. Those at the Fermi level are averaged over about 0.1 eV, so beside a steep edge they take in its tail.", "The rest of the states lies in shells that aren't named, such as most elements' outer s, or in no orbital, as between the atoms. Most metals' empty p shells aren't projected on, so their neighbours' counts and shares take in part of that weight.", "The d shell of Sc is wide enough to take in part of the neighbours' states, so its weight in the filled states and at the Fermi level can be too high.", "These states are calculated without spin–orbit coupling, which would split Pt 5d."], "structure": {"cell": {"a": 4.064, "c": 7.657}, "sites": [["Sc", "2a", 0, 0, 0], ["Pt", "4d", 0, 0.5, 0.25], ["Ga", "2b", 0, 0, 0.5]], "relaxed_in": "r²SCAN", "starting_structure": "a calculated one from the Open Quantum Materials Database"}, "values": {"filled_shells": {"Sc 3d": {"electrons_per_atom": 1.9, "centre_eV": -3.32, "lower_mark_eV": -6.8, "upper_mark_eV": -0.6}, "Pt 5d": {"electrons_per_atom": 8.9, "centre_eV": -4.17, "lower_mark_eV": -6.0, "upper_mark_eV": -2.5}, "Ga 4s": {"electrons_per_atom": 1.2, "centre_eV": -7.52, "lower_mark_eV": -9.6, "upper_mark_eV": -2.1}, "Ga 4p": {"electrons_per_atom": 2.4, "centre_eV": -4.11, "lower_mark_eV": -7.0, "upper_mark_eV": -0.8}}, "states_at_the_fermi_level_per_eV_per_atom": 0.18, "mean_states_per_eV_per_atom_in_ranges_from_the_fermi_level": {"−1.5 to 0 eV": 0.28, "−0.3 to 0 eV": 0.19, "0 to 0.3 eV": 0.44, "0 to 1.5 eV": 0.55}, "shares_at_the_fermi_level_percent": {"Pt 5d": 35, "Sc 3d": 27, "Ga 4p": 26, "Ga 4s": 2, "the rest": 12}, "states_at_the_fermi_level_per_eV_per_atom_of_its_element": {"Sc 3d": 0.19, "Pt 5d": 0.12, "Ga 4s": 0.013, "Ga 4p": 0.18}}, "ground_state": {"method": "r²SCAN", "program": "our DFT code", "energy_above_hull_meV_per_atom": 69, "magnetic_order": "none"}, "notes_on_the_results": {"notes": ["Within 1.5 eV of the Fermi level the density of states, per eV and atom and averaged over about 0.1 eV, is highest (0.93) at +0.40 eV. It stays above half of that from +0.18 to +1.18 eV. Within 1.5 eV of the Fermi level it is lowest (0.16) at −0.05 eV.", "The remaining notes are on the crystal's structure and ground state.", "Another structure of this formula, one from OQMD in space group P6_3/mmc, lies 62 meV per atom below the crystal.", "Spin–orbit coupling takes the ground state's density of states at the Fermi level from 0.18 to 0.13 per eV per atom."]}, "run_times": {"this_property": ["Our DFT code, r²SCAN single point with density of states (4 atoms, 10×10×10 k-mesh, 18×18×18 k-mesh for the density of states): 48 s on 4 vCPUs (Intel Xeon)."]}}